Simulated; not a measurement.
{"material": "amorphous B₀.₉Si₀.₁O₁.₅₅ on 4H-SiC", "family": "amorphous insulators on GaN and silicon carbide", "design": {"channel": "4H-SiC", "host": "B", "guest": "Si", "share": 0.1, "nitrogen": 0}, "what": "one periodic stack of amorphous B₀.₉Si₀.₁O₁.₅₅ and 4H-SiC(0001), with two interfaces", "formula": "B42C120H24O85Si125", "method": "Quenched from the melt with the learned potential PET-MAD, and partly relaxed in r²SCAN with the channel's inner planes held. The barriers use this stack's line-up, HSE06 edges for the channel, and dielectric-dependent PBE0 edges for the vibrating glass. The channel is two mirrored halves, whose backs are capped with hydrogen and face each other across a gap.", "check_against_measurements": {"summary": "Barriers for holes were compared with 18 photoemission values from three groups, mostly of simple oxides on GaN. A change of insulator within one group's values was 0.63 eV off, against 1.03 eV for predicting no change, but among the metal oxides alone it was hardly better than predicting no change. Barriers for electrons failed the same check (1.6 eV off, no better than no change), and oxynitrides, the interface's own dipole and the other properties are unchecked.", "properties": {"barrier for holes": {"bar": "missed, with an error in a change of 0.63 eV, where 0.5 was allowed and predicting no change gives 1.03", "least_change_taken_as_resolved": "0.65 eV"}}, "failed": {"barrier for electrons": "an error in a change of 1.63 eV, against a bar of 0.50 and 1.60 for predicting no change"}}, "known_limit": "Against 12 measured cases on GaN and SiC, ten of this method's conduction edges were within about 0.8 eV, as often high as low. MgO's was about 3 eV too low, and that of an oxide of Al and Ti 1.5 eV too high. So a change in the barrier for electrons between insulators was no better than predicting none.", "caveats": ["By our own rule, a cell is partly crystallised if its cations' strongest Bragg peak is over half a perfect crystal's. Glassy ones have 0.15 to 0.4 of it, and some lie between.", "The hybrid's gaps of these glasses can miss those of real films by about 2 eV either way. Silica's is 9.9 eV against a measured 8.9 (Afanas'ev and Stesmans, 2000), and MgO's barriers on GaN are 2.3 eV for holes and 0.1 for electrons, against a measured 1.2 and 2.8 (Supardan and colleagues, 2019)."], "quench_ps": 13.8, "partly_crystallised": false, "strongest_bragg_peak_of_the_cations": 0.161, "barriers_ev": {"electrons": 3.627, "holes": 3.887}, "r2scan_gap_at_one_k_point_ev": 3.103, "largest_force_left_ev_angstrom": 0.13, "structure_from_learned_potential": {"lattice_angstrom": [[9.228, 5.328, 0.0], [-9.228, 5.328, 0.0], [0.0, 0.0, 47.414]], "sites_fractional": [["Si", 0.0005, 0.5032, 0.5765], ["Si", 0.1667, 0.8361, 0.5762], ["Si", 0.9982, 0.0014, 0.5755], ["Si", 0.1629, 0.3288, 0.5773], ["Si", 0.3225, 0.6624, 0.5776], ["Si", 0.3275, 0.1678, 0.5781], ["Si", 0.498, 0.509, 0.5805], ["Si", 0.6673, 0.8412, 0.5781], ["Si", 0.4892, 0.9979, 0.5784], ["Si", 0.6691, 0.3378, 0.5807], ["Si", 0.8297, 0.6676, 0.5771], ["Si", 0.8284, 0.1624, 0.5784], ["C", 0.164, 0.669, 0.5629], ["C", 0.3308, 0.0044, 0.5637], ["C", 0.1652, 0.1671, 0.5628], ["C", 0.3295, 0.4988, 0.5652], ["C", 0.4944, 0.832, 0.566], ["C", 0.4998, 0.3383, 0.5679], ["C", 0.6635, 0.6711, 0.5653], ["C", 0.8316, 0.0012, 0.5634], ["C", 0.6616, 0.1663, 0.5667], ["C", 0.8316, 0.5007, 0.5649], ["C", 0.9978, 0.8331, 0.5645], ["C", 0.9958, 0.3312, 0.5653], ["Si", 0.1664, 0.6671, 0.5241], ["Si", 0.3332, 0.0012, 0.5244], ["Si", 0.1667, 0.1669, 0.524], ["Si", 0.333, 0.4996, 0.5252], ["Si", 0.4988, 0.8329, 0.5254], ["Si", 0.5002, 0.3346, 0.5261], ["Si", 0.6655, 0.6674, 0.5252], ["Si", 0.8329, 0.0003, 0.5243], ["Si", 0.6655, 0.1668, 0.5257], ["Si", 0.8327, 0.4997, 0.525], ["Si", 0.9996, 0.833, 0.5246], ["Si", 0.9991, 0.3323, 0.5251], ["C", 0.1667, 0.5, 0.5117], ["C", 0.3333, 0.8333, 0.5117], ["C", 0.1667, 1.0, 0.5117], ["C", 0.3333, 0.3333, 0.5117], ["C", 0.5, 0.6667, 0.5117], ["C", 0.5, 0.1667, 0.5117], ["C", 0.6667, 0.5, 0.5117], ["C", 0.8333, 0.8333, 0.5117], ["C", 0.6667, 1.0, 0.5117], ["C", 0.8333, 0.3333, 0.5117], ["C", 0.0, 0.6667, 0.5117], ["C", 0.0, 0.1667, 0.5117], ["Si", 0.1667, 0.5, 0.4718], ["Si", 0.3333, 0.8333, 0.4718], ["Si", 0.1667, 1.0, 0.4718], ["Si", 0.3333, 0.3333, 0.4718], ["Si", 0.5, 0.6667, 0.4718], ["Si", 0.5, 0.1667, 0.4718], ["Si", 0.6667, 0.5, 0.4718], ["Si", 0.8333, 0.8333, 0.4718], ["Si", 0.6667, 1.0, 0.4718], ["Si", 0.8333, 0.3333, 0.4718], ["Si", 0.0, 0.6667, 0.4718], ["Si", 0.0, 0.1667, 0.4718], ["C", 0.1667, 0.6667, 0.4585], ["C", 0.3333, 0.0, 0.4585], ["C", 0.1667, 0.1667, 0.4585], ["C", 0.3333, 0.5, 0.4585], ["C", 0.5, 0.8333, 0.4585], ["C", 0.5, 0.3333, 0.4585], ["C", 0.6667, 0.6667, 0.4585], ["C", 0.8333, 0.0, 0.4585], ["C", 0.6667, 0.1667, 0.4585], ["C", 0.8333, 0.5, 0.4585], ["C", 0.0, 0.8333, 0.4585], ["C", 0.0, 0.3333, 0.4585], ["Si", 0.1667, 0.6667, 0.4187], ["Si", 0.3333, 0.0, 0.4187], ["Si", 0.1667, 0.1667, 0.4187], ["Si", 0.3333, 0.5, 0.4187], ["Si", 0.5, 0.8333, 0.4187], ["Si", 0.5, 0.3333, 0.4187], ["Si", 0.6667, 0.6667, 0.4187], ["Si", 0.8333, 0.0, 0.4187], ["Si", 0.6667, 0.1667, 0.4187], ["Si", 0.8333, 0.5, 0.4187], ["Si", 0.0, 0.8333, 0.4187], ["Si", 0.0, 0.3333, 0.4187], ["C", 1.0, 0.5, 0.4055], ["C", 0.1667, 0.8333, 0.4055], ["C", 0.0, 0.0, 0.4055], ["C", 0.1667, 0.3333, 0.4055], ["C", 0.3333, 0.6667, 0.4055], ["C", 0.3333, 0.1667, 0.4055], ["C", 0.5, 0.5, 0.4055], ["C", 0.6667, 0.8333, 0.4055], ["C", 0.5, 1.0, 0.4055], ["C", 0.6667, 0.3333, 0.4055], ["C", 0.8333, 0.6667, 0.4055], ["C", 0.8333, 0.1667, 0.4055], ["Si", 1.0, 0.5, 0.3656], ["Si", 0.1667, 0.8333, 0.3656], ["Si", 0.0, 0.0, 0.3656], ["Si", 0.1667, 0.3333, 0.3656], ["Si", 0.3333, 0.6667, 0.3656], ["Si", 0.3333, 0.1667, 0.3656], ["Si", 0.5, 0.5, 0.3656], ["Si", 0.6667, 0.8333, 0.3656], ["Si", 0.5, 1.0, 0.3656], ["Si", 0.6667, 0.3333, 0.3656], ["Si", 0.8333, 0.6667, 0.3656], ["Si", 0.8333, 0.1667, 0.3656], ["C", 0.1667, 0.6667, 0.3523], ["C", 0.3333, 0.0, 0.3523], ["C", 0.1667, 0.1667, 0.3523], ["C", 0.3333, 0.5, 0.3523], ["C", 0.5, 0.8333, 0.3523], ["C", 0.5, 0.3333, 0.3523], ["C", 0.6667, 0.6667, 0.3523], ["C", 0.8333, 0.0, 0.3523], ["C", 0.6667, 0.1667, 0.3523], ["C", 0.8333, 0.5, 0.3523], ["C", 0.0, 0.8333, 0.3523], ["C", 0.0, 0.3333, 0.3523], ["H", 0.1667, 0.6667, 0.3297], ["H", 0.3333, 0.0, 0.3297], ["H", 0.1667, 0.1667, 0.3297], ["H", 0.3333, 0.5, 0.3297], ["H", 0.5, 0.8333, 0.3297], ["H", 0.5, 0.3333, 0.3297], ["H", 0.6667, 0.6667, 0.3297], ["H", 0.8333, 0.0, 0.3297], ["H", 0.6667, 0.1667, 0.3297], ["H", 0.8333, 0.5, 0.3297], ["H", 0.0, 0.8333, 0.3297], ["H", 0.0, 0.3333, 0.3297], ["Si", 0.9925, 0.4988, 0.9981], ["Si", 0.165, 0.8344, 0.9996], ["Si", 0.0003, 0.9996, 0.0019], ["Si", 0.1685, 0.3307, 0.0001], ["Si", 0.3373, 0.6637, 0.9992], ["Si", 0.3304, 0.1705, 0.9994], ["Si", 0.4993, 0.5038, 0.001], ["Si", 0.6677, 0.8366, 0.0008], ["Si", 0.5024, 0.0013, 0.9997], ["Si", 0.6703, 0.3384, 0.0], ["Si", 0.8356, 0.6723, 0.0017], ["Si", 0.8321, 0.1657, 0.9998], ["C", 0.1668, 0.6652, 0.0105], ["C", 0.3345, 0.0026, 0.0113], ["C", 0.1657, 0.1661, 0.0144], ["C", 0.3314, 0.4982, 0.0142], ["C", 0.4989, 0.8334, 0.0135], ["C", 0.5006, 0.3353, 0.0122], ["C", 0.6672, 0.6696, 0.0134], ["C", 0.8341, 0.0017, 0.0139], ["C", 0.6673, 0.1693, 0.0132], ["C", 0.8336, 0.5037, 0.014], ["C", 0.0021, 0.8349, 0.0152], ["C", 0.0003, 0.3345, 0.0112], ["Si", 0.1664, 0.6661, 0.0521], ["Si", 0.3335, 0.0005, 0.0525], ["Si", 0.1666, 0.1666, 0.0536], ["Si", 0.3327, 0.4997, 0.0534], ["Si", 0.4996, 0.8332, 0.0531], ["Si", 0.5, 0.3335, 0.0528], ["Si", 0.6667, 0.6674, 0.0534], ["Si", 0.8334, 0.0004, 0.0535], ["Si", 0.6668, 0.1671, 0.053], ["Si", 0.8337, 0.5007, 0.0534], ["Si", 0.0006, 0.8335, 0.054], ["Si", 0.9999, 0.3337, 0.0524], ["C", 0.1667, 0.5, 0.0663], ["C", 0.3333, 0.8333, 0.0663], ["C", 0.1667, 1.0, 0.0663], ["C", 0.3333, 0.3333, 0.0663], ["C", 0.5, 0.6667, 0.0663], ["C", 0.5, 0.1667, 0.0663], ["C", 0.6667, 0.5, 0.0663], ["C", 0.8333, 0.8333, 0.0663], ["C", 0.6667, 1.0, 0.0663], ["C", 0.8333, 0.3333, 0.0663], ["C", 0.0, 0.6667, 0.0663], ["C", 0.0, 0.1667, 0.0663], ["Si", 0.1667, 0.5, 0.1062], ["Si", 0.3333, 0.8333, 0.1062], ["Si", 0.1667, 1.0, 0.1062], ["Si", 0.3333, 0.3333, 0.1062], ["Si", 0.5, 0.6667, 0.1062], ["Si", 0.5, 0.1667, 0.1062], ["Si", 0.6667, 0.5, 0.1062], ["Si", 0.8333, 0.8333, 0.1062], ["Si", 0.6667, 1.0, 0.1062], ["Si", 0.8333, 0.3333, 0.1062], ["Si", 0.0, 0.6667, 0.1062], ["Si", 0.0, 0.1667, 0.1062], ["C", 0.1667, 0.6667, 0.1195], ["C", 0.3333, 0.0, 0.1195], ["C", 0.1667, 0.1667, 0.1195], ["C", 0.3333, 0.5, 0.1195], ["C", 0.5, 0.8333, 0.1195], ["C", 0.5, 0.3333, 0.1195], ["C", 0.6667, 0.6667, 0.1195], ["C", 0.8333, 0.0, 0.1195], ["C", 0.6667, 0.1667, 0.1195], ["C", 0.8333, 0.5, 0.1195], ["C", 0.0, 0.8333, 0.1195], ["C", 0.0, 0.3333, 0.1195], ["Si", 0.1667, 0.6667, 0.1593], ["Si", 0.3333, 0.0, 0.1593], ["Si", 0.1667, 0.1667, 0.1593], ["Si", 0.3333, 0.5, 0.1593], ["Si", 0.5, 0.8333, 0.1593], ["Si", 0.5, 0.3333, 0.1593], ["Si", 0.6667, 0.6667, 0.1593], ["Si", 0.8333, 0.0, 0.1593], ["Si", 0.6667, 0.1667, 0.1593], ["Si", 0.8333, 0.5, 0.1593], ["Si", 0.0, 0.8333, 0.1593], ["Si", 0.0, 0.3333, 0.1593], ["C", 1.0, 0.5, 0.1725], ["C", 0.1667, 0.8333, 0.1725], ["C", 0.0, 0.0, 0.1725], ["C", 0.1667, 0.3333, 0.1725], ["C", 0.3333, 0.6667, 0.1725], ["C", 0.3333, 0.1667, 0.1725], ["C", 0.5, 0.5, 0.1725], ["C", 0.6667, 0.8333, 0.1725], ["C", 0.5, 1.0, 0.1725], ["C", 0.6667, 0.3333, 0.1725], ["C", 0.8333, 0.6667, 0.1725], ["C", 0.8333, 0.1667, 0.1725], ["Si", 1.0, 0.5, 0.2124], ["Si", 0.1667, 0.8333, 0.2124], ["Si", 0.0, 0.0, 0.2124], ["Si", 0.1667, 0.3333, 0.2124], ["Si", 0.3333, 0.6667, 0.2124], ["Si", 0.3333, 0.1667, 0.2124], ["Si", 0.5, 0.5, 0.2124], ["Si", 0.6667, 0.8333, 0.2124], ["Si", 0.5, 1.0, 0.2124], ["Si", 0.6667, 0.3333, 0.2124], ["Si", 0.8333, 0.6667, 0.2124], ["Si", 0.8333, 0.1667, 0.2124], ["C", 0.1667, 0.6667, 0.2257], ["C", 0.3333, 0.0, 0.2257], ["C", 0.1667, 0.1667, 0.2257], ["C", 0.3333, 0.5, 0.2257], ["C", 0.5, 0.8333, 0.2257], ["C", 0.5, 0.3333, 0.2257], ["C", 0.6667, 0.6667, 0.2257], ["C", 0.8333, 0.0, 0.2257], ["C", 0.6667, 0.1667, 0.2257], ["C", 0.8333, 0.5, 0.2257], ["C", 0.0, 0.8333, 0.2257], ["C", 0.0, 0.3333, 0.2257], ["H", 0.1667, 0.6667, 0.2483], ["H", 0.3333, 0.0, 0.2483], ["H", 0.1667, 0.1667, 0.2483], ["H", 0.3333, 0.5, 0.2483], ["H", 0.5, 0.8333, 0.2483], ["H", 0.5, 0.3333, 0.2483], ["H", 0.6667, 0.6667, 0.2483], ["H", 0.8333, 0.0, 0.2483], ["H", 0.6667, 0.1667, 0.2483], ["H", 0.8333, 0.5, 0.2483], ["H", 0.0, 0.8333, 0.2483], ["H", 0.0, 0.3333, 0.2483], ["O", 0.0235, 0.5112, 0.6105], ["O", 0.9679, 0.7747, 0.843], ["B", 0.7662, 0.472, 0.8412], ["B", 0.9666, 0.8013, 0.6774], ["O", 0.7276, 0.1812, 0.8888], ["O", 0.073, 0.2232, 0.7601], ["O", 0.9368, 0.6743, 0.6897], ["O", 0.9076, 0.976, 0.7586], ["B", 0.7297, 0.2316, 0.8618], ["O", 0.3026, 0.9135, 0.6536], ["O", 0.5952, 0.6794, 0.83], ["O", 0.4321, 0.3958, 0.7316], ["B", 0.4643, 0.4828, 0.909], ["O", 0.0012, 0.9839, 0.9673], ["B", 0.2961, 0.1262, 0.7736], ["O", 0.3134, 0.1844, 0.9652], ["O", 0.0087, 0.0172, 0.6098], ["O", 0.3597, 0.6508, 0.9649], ["Si", 0.1486, 0.1544, 0.6247], ["O", 0.2166, 0.2214, 0.9234], ["O", 0.8018, 0.2106, 0.7393], ["O", 0.4937, 0.5223, 0.967], ["O", 0.1876, 0.8457, 0.6105], ["O", 0.8955, 0.3848, 0.7755], ["O", 0.6326, 0.9423, 0.8707], ["B", 0.8984, 0.8036, 0.8988], ["O", 0.0132, 0.7571, 0.7949], ["B", 0.3152, 0.9145, 0.6253], ["O", 0.057, 0.0284, 0.8366], ["O", 0.6835, 0.8725, 0.6125], ["O", 0.8529, 0.6985, 0.9673], ["B", 0.6677, 0.5932, 0.7701], ["O", 0.9534, 0.4874, 0.964], ["O", 0.9291, 0.8022, 0.6498], ["O", 0.5522, 0.0338, 0.7398], ["O", 0.0123, 0.5055, 0.6891], ["O", 0.3482, 0.2371, 0.6919], ["O", 0.3662, 0.3952, 0.8891], ["B", 0.8052, 0.7048, 0.6369], ["B", 0.0316, 0.0492, 0.6792], ["O", 0.1611, 0.5346, 0.7947], ["B", 0.9836, 0.9029, 0.8521], ["O", 0.296, 0.1577, 0.6127], ["O", 0.6972, 0.1394, 0.8392], ["B", 0.2963, 0.5558, 0.7992], ["O", 0.1417, 0.4959, 0.65], ["Si", 0.0608, 0.5006, 0.767], ["O", 0.2729, 0.6275, 0.6892], ["B", 0.6865, 0.0926, 0.7272], ["O", 0.6584, 0.5062, 0.8433], ["B", 0.5271, 0.1128, 0.7598], ["Si", 0.6681, 0.9977, 0.9526], ["O", 0.16, 0.3033, 0.6118], ["B", 0.1405, 0.165, 0.8477], ["O", 0.6719, 0.5126, 0.7479], ["B", 0.1419, 0.5407, 0.677], ["O", 0.1196, 0.132, 0.6576], ["O", 0.1817, 0.3152, 0.9658], ["B", 0.6243, 0.5736, 0.8227], ["B", 0.2852, 0.3156, 0.8055], ["O", 0.0636, 0.6452, 0.7558], ["O", 0.496, 0.5354, 0.6146], ["B", 0.9189, 0.547, 0.6786], ["O", 0.6759, 0.6562, 0.6504], ["B", 0.0487, 0.0838, 0.7601], ["Si", 0.4967, 0.2324, 0.6873], ["B", 0.8204, 0.4504, 0.9515], ["O", 0.7201, 0.7398, 0.7673], ["B", 0.9566, 0.6935, 0.8199], ["O", 0.4314, 0.5758, 0.9233], ["O", 0.5693, 0.3074, 0.6576], ["B", 0.3234, 0.3101, 0.7129], ["B", 0.3972, 0.7004, 0.673], ["O", 0.9427, 0.7755, 0.7491], ["B", 0.4151, 0.9444, 0.6722], ["O", 0.1405, 0.836, 0.9654], ["O", 0.4012, 0.692, 0.8067], ["O", 0.1487, 0.1817, 0.8762], ["O", 0.669, 0.8561, 0.9663], ["O", 0.4644, 0.8486, 0.6736], ["B", 0.1514, 0.5487, 0.624], ["O", 0.882, 0.5463, 0.8235], ["O", 0.7772, 0.6717, 0.8986], ["B", 0.8586, 0.8311, 0.7582], ["O", 0.5253, 0.9998, 0.9653], ["O", 0.4725, 0.0706, 0.6868], ["B", 0.5687, 0.4115, 0.7312], ["O", 0.7007, 0.0397, 0.7021], ["O", 0.8167, 0.6604, 0.6107], ["O", 0.7602, 0.3691, 0.8589], ["O", 0.6666, 0.9824, 0.9193], ["O", 0.6034, 0.9029, 0.8214], ["O", 0.33, 0.4492, 0.7943], ["B", 0.007, 0.7236, 0.7665], ["B", 0.6452, 0.9938, 0.8436], ["B", 0.5338, 0.7548, 0.8191], ["O", 0.9269, 0.9018, 0.8778], ["O", 0.1273, 0.4488, 0.7416], ["O", 0.6247, 0.5289, 0.7955], ["O", 0.4462, 0.6255, 0.6575], ["B", 0.5393, 0.6091, 0.6402], ["O", 0.578, 0.4624, 0.9151], ["B", 0.1314, 0.3248, 0.7393], ["O", 0.1917, 0.2982, 0.7158], ["B", 0.2377, 0.2403, 0.9514], ["Si", 0.9979, 0.8399, 0.9539], ["O", 0.8107, 0.1421, 0.9653], ["B", 0.797, 0.0448, 0.6829], ["B", 0.6975, 0.3787, 0.6434], ["O", 0.7524, 0.0008, 0.6556], ["O", 0.4521, 0.9802, 0.6127], ["O", 0.6429, 0.2258, 0.7731], ["O", 0.16, 0.056, 0.7618], ["B", 0.7804, 0.2734, 0.7629], ["O", 0.6925, 0.3602, 0.9657], ["O", 0.8176, 0.5072, 0.926], ["B", 0.7521, 0.004, 0.6272], ["O", 0.3331, 0.2296, 0.7938], ["O", 0.0367, 0.9326, 0.6906], ["O", 0.6013, 0.3281, 0.7137], ["B", 0.4296, 0.5864, 0.9518], ["O", 0.8233, 0.4719, 0.6571], ["B", 0.2446, 0.2693, 0.896], ["B", 0.7244, 0.5459, 0.9139], ["O", 0.8135, 0.1345, 0.6128], ["O", 0.9963, 0.8476, 0.9206], ["O", 0.2858, 0.6382, 0.6116], ["O", 0.3879, 0.081, 0.7641], ["O", 0.2106, 0.2817, 0.8304], ["O", 0.6924, 0.3524, 0.6148], ["B", 0.6765, 0.0366, 0.893], ["O", 0.9335, 0.0811, 0.6909]]}, "structure_after_r2scan": {"lattice_angstrom": [[9.228, 5.328, 0.0], [-9.228, 5.328, 0.0], [0.0, 0.0, 47.414]], "sites_fractional": [["Si", 0.0033, 0.5023, 0.5769], ["Si", 0.1708, 0.8361, 0.5771], ["Si", 0.0014, 0.0011, 0.5764], ["Si", 0.1653, 0.329, 0.5778], ["Si", 0.3271, 0.6627, 0.5766], ["Si", 0.3312, 0.1672, 0.5773], ["Si", 0.499, 0.5034, 0.5792], ["Si", 0.6695, 0.8392, 0.5781], ["Si", 0.4935, 0.9975, 0.5777], ["Si", 0.6697, 0.3347, 0.5799], ["Si", 0.8307, 0.6658, 0.578], ["Si", 0.8301, 0.1609, 0.5783], ["C", 0.166, 0.6686, 0.5631], ["C", 0.3331, 0.0032, 0.5636], ["C", 0.1669, 0.1668, 0.563], ["C", 0.3313, 0.4977, 0.5649], ["C", 0.4981, 0.8317, 0.5654], ["C", 0.5021, 0.3359, 0.5667], ["C", 0.6654, 0.6692, 0.5654], ["C", 0.8346, 0.0001, 0.5637], ["C", 0.6645, 0.1654, 0.5661], ["C", 0.8339, 0.5001, 0.5653], ["C", 1.0, 0.832, 0.5655], ["C", 0.9977, 0.3306, 0.5657], ["Si", 0.1664, 0.6672, 0.5242], ["Si", 0.3332, 0.0007, 0.5245], ["Si", 0.1668, 0.1668, 0.5242], ["Si", 0.3329, 0.4991, 0.525], ["Si", 0.4996, 0.8328, 0.5251], ["Si", 0.5006, 0.3338, 0.5257], ["Si", 0.6661, 0.6672, 0.5253], ["Si", 0.8336, 0.0, 0.5245], ["Si", 0.6661, 0.1665, 0.5255], ["Si", 0.8333, 0.4998, 0.5252], ["Si", 0.0001, 0.8328, 0.5251], ["Si", 0.9994, 0.3322, 0.5252], ["C", 0.1667, 0.5, 0.5117], ["C", 0.3333, 0.8333, 0.5117], ["C", 0.1667, 1.0, 0.5117], ["C", 0.3333, 0.3333, 0.5117], ["C", 0.5, 0.6667, 0.5117], ["C", 0.5, 0.1667, 0.5117], ["C", 0.6667, 0.5, 0.5117], ["C", 0.8333, 0.8333, 0.5117], ["C", 0.6667, 1.0, 0.5117], ["C", 0.8333, 0.3333, 0.5117], ["C", 0.0, 0.6667, 0.5117], ["C", 0.0, 0.1667, 0.5117], ["Si", 0.1667, 0.5, 0.4718], ["Si", 0.3333, 0.8333, 0.4718], ["Si", 0.1667, 1.0, 0.4718], ["Si", 0.3333, 0.3333, 0.4718], ["Si", 0.5, 0.6667, 0.4718], ["Si", 0.5, 0.1667, 0.4718], ["Si", 0.6667, 0.5, 0.4718], ["Si", 0.8333, 0.8333, 0.4718], ["Si", 0.6667, 1.0, 0.4718], ["Si", 0.8333, 0.3333, 0.4718], ["Si", 0.0, 0.6667, 0.4718], ["Si", 0.0, 0.1667, 0.4718], ["C", 0.1667, 0.6667, 0.4585], ["C", 0.3333, 0.0, 0.4585], ["C", 0.1667, 0.1667, 0.4585], ["C", 0.3333, 0.5, 0.4585], ["C", 0.5, 0.8333, 0.4585], ["C", 0.5, 0.3333, 0.4585], ["C", 0.6667, 0.6667, 0.4585], ["C", 0.8333, 0.0, 0.4585], ["C", 0.6667, 0.1667, 0.4585], ["C", 0.8333, 0.5, 0.4585], ["C", 0.0, 0.8333, 0.4585], ["C", 0.0, 0.3333, 0.4585], ["Si", 0.1667, 0.6667, 0.4187], ["Si", 0.3333, 0.0, 0.4187], ["Si", 0.1667, 0.1667, 0.4187], ["Si", 0.3333, 0.5, 0.4187], ["Si", 0.5, 0.8333, 0.4187], ["Si", 0.5, 0.3333, 0.4187], ["Si", 0.6667, 0.6667, 0.4187], ["Si", 0.8333, 0.0, 0.4187], ["Si", 0.6667, 0.1667, 0.4187], ["Si", 0.8333, 0.5, 0.4187], ["Si", 0.0, 0.8333, 0.4187], ["Si", 0.0, 0.3333, 0.4187], ["C", 1.0, 0.5, 0.4055], ["C", 0.1667, 0.8333, 0.4055], ["C", 0.0, 0.0, 0.4055], ["C", 0.1667, 0.3333, 0.4055], ["C", 0.3333, 0.6667, 0.4055], ["C", 0.3333, 0.1667, 0.4055], ["C", 0.5, 0.5, 0.4055], ["C", 0.6667, 0.8333, 0.4055], ["C", 0.5, 1.0, 0.4055], ["C", 0.6667, 0.3333, 0.4055], ["C", 0.8333, 0.6667, 0.4055], ["C", 0.8333, 0.1667, 0.4055], ["Si", 1.0, 0.5, 0.3656], ["Si", 0.1667, 0.8333, 0.3656], ["Si", 0.0, 0.0, 0.3656], ["Si", 0.1667, 0.3333, 0.3656], ["Si", 0.3333, 0.6667, 0.3656], ["Si", 0.3333, 0.1667, 0.3656], ["Si", 0.5, 0.5, 0.3656], ["Si", 0.6667, 0.8333, 0.3656], ["Si", 0.5, 1.0, 0.3656], ["Si", 0.6667, 0.3333, 0.3656], ["Si", 0.8333, 0.6667, 0.3656], ["Si", 0.8333, 0.1667, 0.3656], ["C", 0.1667, 0.6667, 0.3523], ["C", 0.3333, 0.0, 0.3523], ["C", 0.1667, 0.1667, 0.3523], ["C", 0.3333, 0.5, 0.3523], ["C", 0.5, 0.8333, 0.3523], ["C", 0.5, 0.3333, 0.3523], ["C", 0.6667, 0.6667, 0.3523], ["C", 0.8333, 0.0, 0.3523], ["C", 0.6667, 0.1667, 0.3523], ["C", 0.8333, 0.5, 0.3523], ["C", 0.0, 0.8333, 0.3523], ["C", 0.0, 0.3333, 0.3523], ["H", 0.1667, 0.6667, 0.3297], ["H", 0.3333, 0.0, 0.3297], ["H", 0.1667, 0.1667, 0.3297], ["H", 0.3333, 0.5, 0.3297], ["H", 0.5, 0.8333, 0.3297], ["H", 0.5, 0.3333, 0.3297], ["H", 0.6667, 0.6667, 0.3297], ["H", 0.8333, 0.0, 0.3297], ["H", 0.6667, 0.1667, 0.3297], ["H", 0.8333, 0.5, 0.3297], ["H", 0.0, 0.8333, 0.3297], ["H", 0.0, 0.3333, 0.3297], ["Si", 0.9927, 0.4964, 0.9985], ["Si", 0.1642, 0.8324, 0.9995], ["Si", 0.9992, 0.9973, 0.0017], ["Si", 0.1676, 0.3286, 0.0004], ["Si", 0.3365, 0.6618, 0.9992], ["Si", 0.3302, 0.1688, 0.9996], ["Si", 0.4986, 0.5017, 0.0012], ["Si", 0.6667, 0.834, 0.001], ["Si", 0.5015, 0.999, 0.9997], ["Si", 0.6701, 0.3363, 0.0001], ["Si", 0.8347, 0.6697, 0.0016], ["Si", 0.8308, 0.1629, 0.9996], ["C", 0.1666, 0.6639, 0.0104], ["C", 0.3337, 0.0007, 0.0112], ["C", 0.1647, 0.1638, 0.0144], ["C", 0.3306, 0.4965, 0.0143], ["C", 0.4979, 0.8312, 0.0136], ["C", 0.5006, 0.3337, 0.0123], ["C", 0.6667, 0.6675, 0.0135], ["C", 0.8338, 0.9998, 0.0139], ["C", 0.6665, 0.1674, 0.0132], ["C", 0.8333, 0.502, 0.0141], ["C", 0.0012, 0.8329, 0.0151], ["C", 0.9993, 0.3319, 0.0113], ["Si", 0.1665, 0.6658, 0.0521], ["Si", 0.3334, 0.0002, 0.0524], ["Si", 0.1662, 0.166, 0.0535], ["Si", 0.3325, 0.4993, 0.0534], ["Si", 0.4993, 0.8327, 0.0531], ["Si", 0.5001, 0.3332, 0.0527], ["Si", 0.6667, 0.667, 0.0533], ["Si", 0.8335, 0.0001, 0.0534], ["Si", 0.6666, 0.1668, 0.0529], ["Si", 0.8335, 0.5005, 0.0533], ["Si", 0.0003, 0.8332, 0.0538], ["Si", 0.9997, 0.3329, 0.0524], ["C", 0.1667, 0.5, 0.0663], ["C", 0.3333, 0.8333, 0.0663], ["C", 0.1667, 1.0, 0.0663], ["C", 0.3333, 0.3333, 0.0663], ["C", 0.5, 0.6667, 0.0663], ["C", 0.5, 0.1667, 0.0663], ["C", 0.6667, 0.5, 0.0663], ["C", 0.8333, 0.8333, 0.0663], ["C", 0.6667, 1.0, 0.0663], ["C", 0.8333, 0.3333, 0.0663], ["C", 0.0, 0.6667, 0.0663], ["C", 0.0, 0.1667, 0.0663], ["Si", 0.1667, 0.5, 0.1062], ["Si", 0.3333, 0.8333, 0.1062], ["Si", 0.1667, 1.0, 0.1062], ["Si", 0.3333, 0.3333, 0.1062], ["Si", 0.5, 0.6667, 0.1062], ["Si", 0.5, 0.1667, 0.1062], ["Si", 0.6667, 0.5, 0.1062], ["Si", 0.8333, 0.8333, 0.1062], ["Si", 0.6667, 1.0, 0.1062], ["Si", 0.8333, 0.3333, 0.1062], ["Si", 0.0, 0.6667, 0.1062], ["Si", 0.0, 0.1667, 0.1062], ["C", 0.1667, 0.6667, 0.1195], ["C", 0.3333, 0.0, 0.1195], ["C", 0.1667, 0.1667, 0.1195], ["C", 0.3333, 0.5, 0.1195], ["C", 0.5, 0.8333, 0.1195], ["C", 0.5, 0.3333, 0.1195], ["C", 0.6667, 0.6667, 0.1195], ["C", 0.8333, 0.0, 0.1195], ["C", 0.6667, 0.1667, 0.1195], ["C", 0.8333, 0.5, 0.1195], ["C", 0.0, 0.8333, 0.1195], ["C", 0.0, 0.3333, 0.1195], ["Si", 0.1667, 0.6667, 0.1593], ["Si", 0.3333, 0.0, 0.1593], ["Si", 0.1667, 0.1667, 0.1593], ["Si", 0.3333, 0.5, 0.1593], ["Si", 0.5, 0.8333, 0.1593], ["Si", 0.5, 0.3333, 0.1593], ["Si", 0.6667, 0.6667, 0.1593], ["Si", 0.8333, 0.0, 0.1593], ["Si", 0.6667, 0.1667, 0.1593], ["Si", 0.8333, 0.5, 0.1593], ["Si", 0.0, 0.8333, 0.1593], ["Si", 0.0, 0.3333, 0.1593], ["C", 1.0, 0.5, 0.1725], ["C", 0.1667, 0.8333, 0.1725], ["C", 0.0, 0.0, 0.1725], ["C", 0.1667, 0.3333, 0.1725], ["C", 0.3333, 0.6667, 0.1725], ["C", 0.3333, 0.1667, 0.1725], ["C", 0.5, 0.5, 0.1725], ["C", 0.6667, 0.8333, 0.1725], ["C", 0.5, 1.0, 0.1725], ["C", 0.6667, 0.3333, 0.1725], ["C", 0.8333, 0.6667, 0.1725], ["C", 0.8333, 0.1667, 0.1725], ["Si", 1.0, 0.5, 0.2124], ["Si", 0.1667, 0.8333, 0.2124], ["Si", 0.0, 0.0, 0.2124], ["Si", 0.1667, 0.3333, 0.2124], ["Si", 0.3333, 0.6667, 0.2124], ["Si", 0.3333, 0.1667, 0.2124], ["Si", 0.5, 0.5, 0.2124], ["Si", 0.6667, 0.8333, 0.2124], ["Si", 0.5, 1.0, 0.2124], ["Si", 0.6667, 0.3333, 0.2124], ["Si", 0.8333, 0.6667, 0.2124], ["Si", 0.8333, 0.1667, 0.2124], ["C", 0.1667, 0.6667, 0.2257], ["C", 0.3333, 0.0, 0.2257], ["C", 0.1667, 0.1667, 0.2257], ["C", 0.3333, 0.5, 0.2257], ["C", 0.5, 0.8333, 0.2257], ["C", 0.5, 0.3333, 0.2257], ["C", 0.6667, 0.6667, 0.2257], ["C", 0.8333, 0.0, 0.2257], ["C", 0.6667, 0.1667, 0.2257], ["C", 0.8333, 0.5, 0.2257], ["C", 0.0, 0.8333, 0.2257], ["C", 0.0, 0.3333, 0.2257], ["H", 0.1667, 0.6667, 0.2483], ["H", 0.3333, 0.0, 0.2483], ["H", 0.1667, 0.1667, 0.2483], ["H", 0.3333, 0.5, 0.2483], ["H", 0.5, 0.8333, 0.2483], ["H", 0.5, 0.3333, 0.2483], ["H", 0.6667, 0.6667, 0.2483], ["H", 0.8333, 0.0, 0.2483], ["H", 0.6667, 0.1667, 0.2483], ["H", 0.8333, 0.5, 0.2483], ["H", 0.0, 0.8333, 0.2483], ["H", 0.0, 0.3333, 0.2483], ["O", 0.0308, 0.5143, 0.6111], ["O", 0.0337, 0.7557, 0.8453], ["B", 0.8297, 0.4532, 0.8367], ["B", 0.9935, 0.7871, 0.6741], ["O", 0.7478, 0.1659, 0.8881], ["O", 0.16, 0.2033, 0.7672], ["O", 0.984, 0.6624, 0.6839], ["O", 0.9988, 0.9579, 0.7586], ["B", 0.7765, 0.2164, 0.8607], ["O", 0.328, 0.8842, 0.6534], ["O", 0.6934, 0.6726, 0.8193], ["O", 0.4846, 0.3472, 0.7323], ["B", 0.4698, 0.4776, 0.9102], ["O", 0.9993, 0.9797, 0.967], ["B", 0.3777, 0.1055, 0.7816], ["O", 0.3133, 0.1828, 0.9655], ["O", 0.0178, 0.0196, 0.6108], ["O", 0.3572, 0.6464, 0.9649], ["Si", 0.1614, 0.1584, 0.6246], ["O", 0.2152, 0.2188, 0.9238], ["O", 0.869, 0.1881, 0.7411], ["O", 0.4912, 0.5184, 0.9672], ["O", 0.1996, 0.847, 0.6115], ["O", 0.9758, 0.3611, 0.778], ["O", 0.6627, 0.9256, 0.8714], ["B", 0.9112, 0.7869, 0.8962], ["O", 0.1098, 0.7557, 0.7982], ["B", 0.3318, 0.9051, 0.6254], ["O", 0.1166, 0.0063, 0.8364], ["O", 0.6886, 0.869, 0.6126], ["O", 0.8522, 0.6934, 0.967], ["B", 0.7458, 0.5764, 0.7594], ["O", 0.955, 0.4819, 0.9645], ["O", 0.907, 0.7869, 0.6531], ["O", 0.6191, 0.0123, 0.7453], ["O", 0.9855, 0.445, 0.6846], ["O", 0.3879, 0.1946, 0.692], ["O", 0.3799, 0.3826, 0.89], ["B", 0.7916, 0.6872, 0.6382], ["B", 0.0655, 0.0322, 0.6769], ["O", 0.2364, 0.5018, 0.8003], ["B", 0.0346, 0.8811, 0.8515], ["O", 0.3063, 0.1615, 0.6119], ["O", 0.7587, 0.1233, 0.839], ["B", 0.3759, 0.5378, 0.8054], ["O", 0.1685, 0.5912, 0.6523], ["Si", 0.1433, 0.4773, 0.7719], ["O", 0.246, 0.5338, 0.6919], ["B", 0.7451, 0.0741, 0.7298], ["O", 0.7133, 0.4723, 0.8332], ["B", 0.6033, 0.0929, 0.7662], ["Si", 0.6647, 0.9913, 0.9528], ["O", 0.1644, 0.3047, 0.6124], ["B", 0.1889, 0.1414, 0.8484], ["O", 0.7371, 0.4924, 0.7369], ["B", 0.1291, 0.5166, 0.6776], ["O", 0.1489, 0.1392, 0.6579], ["O", 0.1798, 0.312, 0.9661], ["B", 0.6988, 0.552, 0.8121], ["B", 0.3623, 0.3002, 0.8103], ["O", 0.1558, 0.6273, 0.7617], ["O", 0.4915, 0.5118, 0.6133], ["B", 0.9192, 0.5206, 0.675], ["O", 0.659, 0.6318, 0.6507], ["B", 0.1355, 0.0639, 0.7651], ["Si", 0.5257, 0.1698, 0.6877], ["B", 0.8232, 0.4439, 0.9518], ["O", 0.8027, 0.7231, 0.7565], ["B", 0.0364, 0.6842, 0.8216], ["O", 0.4262, 0.5648, 0.9235], ["O", 0.5963, 0.2251, 0.6569], ["B", 0.3696, 0.2636, 0.7145], ["B", 0.3683, 0.6225, 0.6754], ["O", 0.0354, 0.7539, 0.7515], ["B", 0.4167, 0.8843, 0.6744], ["O", 0.139, 0.8334, 0.9652], ["O", 0.4716, 0.6767, 0.8135], ["O", 0.18, 0.1544, 0.8767], ["O", 0.6669, 0.8511, 0.9666], ["O", 0.4381, 0.77, 0.6785], ["B", 0.163, 0.5818, 0.6242], ["O", 0.9566, 0.5367, 0.8223], ["O", 0.7923, 0.6538, 0.8948], ["B", 0.9487, 0.8135, 0.7555], ["O", 0.523, 0.995, 0.9653], ["O", 0.4804, 0.003, 0.6915], ["B", 0.6219, 0.3692, 0.7274], ["O", 0.7386, 0.0262, 0.7031], ["O", 0.8157, 0.656, 0.6118], ["O", 0.8217, 0.3566, 0.8562], ["O", 0.6579, 0.9693, 0.9197], ["O", 0.6895, 0.8894, 0.8228], ["O", 0.4235, 0.4406, 0.8012], ["B", 0.1021, 0.7118, 0.7705], ["B", 0.703, 0.9781, 0.8442], ["B", 0.6171, 0.7427, 0.8186], ["O", 0.9534, 0.8788, 0.8736], ["O", 0.2097, 0.4245, 0.7467], ["O", 0.7061, 0.512, 0.785], ["O", 0.4143, 0.5534, 0.6575], ["B", 0.5222, 0.5693, 0.64], ["O", 0.5897, 0.4703, 0.9172], ["B", 0.2027, 0.2952, 0.7446], ["O", 0.2396, 0.2515, 0.7199], ["B", 0.2358, 0.2371, 0.9519], ["Si", 0.9958, 0.8357, 0.9537], ["O", 0.8075, 0.1364, 0.9652], ["B", 0.8245, 0.0238, 0.6824], ["B", 0.6986, 0.3426, 0.6427], ["O", 0.7738, 0.0009, 0.6552], ["O", 0.4642, 0.9801, 0.6119], ["O", 0.7234, 0.2133, 0.7766], ["O", 0.2442, 0.0346, 0.7689], ["B", 0.8575, 0.254, 0.7652], ["O", 0.6941, 0.357, 0.9657], ["O", 0.8238, 0.4962, 0.9255], ["B", 0.7618, 0.001, 0.627], ["O", 0.4154, 0.2162, 0.8], ["O", 0.0915, 0.9214, 0.6842], ["O", 0.6422, 0.2718, 0.7119], ["B", 0.4257, 0.5802, 0.952], ["O", 0.8044, 0.462, 0.6568], ["B", 0.2597, 0.2548, 0.8967], ["B", 0.7344, 0.5382, 0.9131], ["O", 0.8156, 0.1315, 0.6127], ["O", 0.9917, 0.8399, 0.9203], ["O", 0.2957, 0.6455, 0.6107], ["O", 0.4671, 0.0537, 0.7747], ["O", 0.2673, 0.2604, 0.8321], ["O", 0.6863, 0.3434, 0.614], ["B", 0.6901, 0.0211, 0.893], ["O", 0.9521, 0.0338, 0.6896]]}, "definitions": "The barrier for holes is the channel's valence edge less the insulator's, and that for electrons is the insulator's conduction edge less the channel's. By our own rule, the glass's valence edge passes over one filled level for every 20 anions, which in oxides usually puts it 0.2 to 0.7 eV under the highest, and with nitrogen can put it further. Its conduction edge passes over up to as many empty levels that are spread over fewer than ten atoms.", "run_times": ["r²SCAN and HSE06 on the channel's crystal (8 atoms): 8 s on 16 vCPUs (Intel Xeon).", "melt, quench and vibrations of the glass with PET-MAD, 6 runs (130 atoms): 2,673 to 3,858 s each on 4 vCPUs (AMD EPYC).", "r²SCAN relaxation of the glass in the DFT code, 6 runs (130 atoms): 301 to 851 s each on 16 vCPUs (AMD EPYC).", "levels of the glass in the DFT code, once with HSE06 and twice with dielectric-dependent PBE0, 6 runs (130 atoms): 257 to 444 s each on 16 vCPUs (AMD EPYC).", "melt and quench of the insulator on the channel with PET-MAD, 10 runs (300 atoms): 633 to 1,899 s each on 16 vCPUs (AMD EPYC, Intel Xeon).", "r²SCAN relaxation of the stack in the DFT code, 10 runs (396 atoms): 309 to 630 s each on 16 vCPUs (Intel Xeon)."]}